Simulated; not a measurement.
{"formula": "AuAlSe2", "space_group": "Ibam", "property": "point defect", "of": {"defect": "F on Se's site"}, "method": {"name": "HSE06 supercell at one k-point, with the atoms held where r²SCAN+rVV10 left them after a search in PBEsol, and corrected for its size", "program": "VASP 6.6.1, with our DFT code for the band gap and the permittivities, and pydefect 0.10.1 for the correction"}, "notes": ["Charges from +1 to −3 were calculated, in a supercell of 48 atoms whose images lie 11.3 Å apart. There, at one mean-value k-point, away from Γ, VASP relaxed 19 defect structures with PBEsol, and then, with r²SCAN+rVV10, the best at each charge that the defect held. A relaxation stops, often at its first step in the second functional, once it is predicted to gain under 4 meV more in the first or 8 meV in the second, and that gain is counted. One that runs out of steps may have up to 50 meV left. The size correction (after Kumagai and Oba) uses a static permittivity of 5.9 to 9.5 by axis.", "Only the nearest neighbours are listed, so longer bonds may be left out.", "The remaining notes are on the crystal's structure and ground state.", "The gap in r²SCAN+rVV10 is typically 20 to 30% too narrow, by our tests.", "With spin–orbit coupling a gap in r²SCAN+rVV10 is usually too narrow, so it needn't be nearer the real one than the gap without."], "caution": "The crystal's structure or ground state is in some doubt; see the notes after the results.", "structure": {"cell": {"a": 6.598, "b": 9.407, "c": 6.189}, "sites": [["Au", "4c", 0, 0, 0], ["Al", "4b", 0.5, 0, 0.25], ["Se", "8j", 0.1911, 0.3551, 0]], "relaxed_in": "r²SCAN+rVV10", "starting_structure": "a guess, made by putting other elements into another crystal's structure, and relaxing or resizing it with learned potentials"}, "values": {"host_band_gap_eV": 2.03, "stable_charges": [1, -1], "transition_levels": [{"charges": "+1/-1", "above_valence_band_eV": 0.62, "below_conduction_band_eV": 1.41}]}, "ground_state": {"method": "r²SCAN+rVV10", "program": "our DFT code", "energy_above_hull_meV_per_atom": 1, "magnetic_order": "none"}, "notes_on_the_results": {"notes": ["VASP then ran HSE06 on five of the defect's structures and on the perfect cell, with the atoms held. Those are the states that were stable in r²SCAN or might become so, and the hybrid hasn't tested any other charge. The valence-band top is the perfect cell's highest level, moved by r²SCAN's step from its k-point to the true top, and the gap of 2.0 eV is HSE06's by our DFT code. These values leave out spin–orbit coupling, which narrows the ground state's gap by 0.13 eV.", "As the Fermi level rises through the gap, the defect's charge goes from +1 to −1. (+1/−1) lies 0.62 eV above the valence-band top and 1.41 eV below the conduction-band bottom. It takes more than one electron at once (negative U), and there the charge 0 lies 0.56 eV higher by a hydrogen-like estimate.", "Counting from the valence-band top, the study from r²SCAN+rVV10's energies, in the same gap, has (+1/−1) at 0.38 eV.", "At a charge of +1, it has 2 Al at 1.84 Å, where Se had 2 Al at 2.42 Å and 1 Au at 2.45 Å (of which 1 Au is now 3.73 Å away), and lies 0.9 Å off the site, and one Au atom has moved 1.4 Å off its site. At a charge of −1, it has 2 Al at 1.88 Å, where Se had 2 Al at 2.42 Å and 1 Au at 2.45 Å (of which 1 Au is now 2.92 Å away), and lies 1.4 Å off the site, and one Au atom has moved 0.9 Å towards the defect's site.", "The remaining notes are on the crystal's structure and ground state.", "Only estimates put some other structures of this formula higher, so one may still be lower. They rest partly on a stored DFT result in our DFT code's r²SCAN+D4, shifted by a fit to the scale of our DFT code's r²SCAN+rVV10, and partly on a structure that a learned potential relaxed, and DFT didn't."], "on_the_method": {"known_error": "Twenty donors' levels were 0.13 eV from measured ones on average, but the eight deeper than 0.1 eV were 0.3 off and the worst 1.2."}}, "run_times": {"this_property": ["Our DFT code, r²SCAN single point, 2 runs (8 atoms): 5 s (48 k-points) and 9 s (192 k-points) on 4 vCPUs (AMD EPYC).", "Our DFT code, r²SCAN single point with band energies, 5 runs (8 atoms, 48 k-points): from 5 s (bands at 7 k-points) to 16 s (bands at 76 k-points) on 4 vCPUs (AMD EPYC), summing to 38 s.", "Our DFT code, HSE06 single point with band energies (8 atoms, 48 k-points, bands at 2 k-points): 20 s on 16 vCPUs (AMD EPYC).", "Our DFT code, r²SCAN single point with band energies (8 atoms, 5×5×5 k-mesh, bands at 4 k-points): 9 s on 4 vCPUs (Intel Xeon).", "Our DFT code, r²SCAN DFPT Γ-point phonons, permittivity and Born charges with their ground state (8 atoms, 72 k-points, further k-points of its own for the field's response): 40 s on 16 vCPUs (Intel Xeon).", "pydefect, finite-size charge corrections, 27 runs: 2 to 4 s each on 4 vCPUs, summing to 89 s.", "Its runs, timed or not, include those on the perfect crystal, and the semilocal search for the defect's structures."]}}